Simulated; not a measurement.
{"formula": "Pb2O3", "space_group": "Cmcm", "property": "orbital make-up of the electronic states", "method": {"name": "r²SCAN+rVV10, with Löwdin's projections of the states", "program": "our DFT code", "known_error": "In our tests on 61 crystals, our DFT code and VASP agreed within 0.05 eV on a centre and 1 point on a share nine times in ten, but another choice of orbitals often changes a share by 10 to 60% of itself, and typically moves a centre by 0.1 eV, or by 0.3 for an early metal's d and 0.7 for a metal's p."}, "notes": ["Our DFT code projects the states on free atoms' orbitals, made orthogonal by Löwdin's method, and our own script averages over energy, so counts and shares are approximate.", "A shell's centre is the mean energy of the middle 80% of its filled states, over all its element's atoms, and its marks are the means around their 10% and 90% points. Its count includes its share of the bonds, so a formally empty shell has one too.", "What a shell has below the lowest energy that is counted, as in the 2s bands of N, O and F, is left out, so its count can be short.", "Energies are from the valence-band top, and states are counted down to −12 eV, or −17 for Pb 6s. A shell may have gaps between its marks, so its centre is a mean and needn't be a level. Weight in a distant band can pull a mark far out, and the centre too.", "The shares of the highest filled and the lowest empty state are means over any states that are degenerate with them. Those within 0.3 eV can differ, since a flatter band nearby can outweigh that state.", "The rest of the states lies in shells that aren't named, such as most elements' outer s, or in no orbital, as between the atoms.", "These states are calculated without spin–orbit coupling, which would split Pb 6p.", "The remaining notes are on the crystal's structure and ground state.", "The gap in r²SCAN+rVV10 is typically 20 to 30% too narrow, by our tests."], "caution": "The crystal's structure or ground state is in some doubt; see the notes after the results.", "structure": {"cell": {"a": 3.341, "b": 11.045, "c": 8.15}, "sites": [["Pb", "4a", 0, 0, 0], ["Pb", "4c", 0, 0.2707, 0.25], ["O", "4c", 0, 0.9247, 0.25], ["O", "8f", 0, 0.3729, 0.5358]], "relaxed_in": "r²SCAN+rVV10", "starting_structure": "a calculated one from the Alexandria database"}, "values": {"filled_shells": {"Pb 6s": {"electrons_per_atom": 1.4, "centre_eV": -6.32, "lower_mark_eV": -7.9, "upper_mark_eV": -0.8}, "Pb 6p": {"electrons_per_atom": 0.9, "centre_eV": -3.36, "lower_mark_eV": -5.4, "upper_mark_eV": -1.6}, "O 2p": {"electrons_per_atom": 4.9, "centre_eV": -2.39, "lower_mark_eV": -5.6, "upper_mark_eV": -0.8}}, "shares_within_0.3_eV_of_the_valence_band_top_percent": {"O 2p": 75, "Pb 6s": 21, "Pb 6p": 2, "the rest": 3}, "shares_within_0.3_eV_of_the_conduction_band_bottom_percent": {"O 2p": 49, "Pb 6s": 24, "Pb 6p": 15, "the rest": 12}, "shares_of_the_highest_filled_state_percent": {"O 2p": 76, "Pb 6s": 20, "Pb 6p": 2, "the rest": 2}, "shares_of_the_lowest_empty_state_percent": {"O 2p": 47, "Pb 6s": 22, "Pb 6p": 18, "the rest": 13}}, "ground_state": {"method": "r²SCAN+rVV10", "program": "our DFT code", "energy_above_hull_meV_per_atom": 16, "magnetic_order": "none"}, "notes_on_the_results": {"notes": ["The remaining notes are on the crystal's structure and ground state.", "The crystal lies 16 meV per atom above another structure of this formula, one from the Materials Project in space group P2_1/c."]}, "run_times": {"this_property": ["Our DFT code, r²SCAN+rVV10 single point with density of states (10 atoms, 192 k-points, 2,023-point k-mesh for the density of states): 15 s on 16 vCPUs (AMD EPYC)."]}}